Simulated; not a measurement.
{"formula": "CdS", "space_group": "P6_3mc", "property": "point defect", "of": {"defect": "F on S's site", "site": ["S", "2a", 0, 0, 0.1252]}, "method": {"name": "DD-RSH-CAM supercell at one k-point, with the atoms held where r²SCAN+rVV10 left them after a search in PBEsol, and corrected for its size", "program": "VASP 6.6.1, with our DFT code for the band gap and the permittivities, and pydefect 0.10.1 for the correction", "known_error": "Seventeen donors' levels were 0.19 eV from measured ones on average, but the six deeper than 0.1 eV were 0.4 off and the worst 1.7."}, "notes": ["Charges from +1 to −1 were calculated, in a supercell of 84 atoms whose images lie 11.0 Å apart. There, at one mean-value k-point, away from Γ, VASP relaxed 15 defect structures with PBEsol, and then, with r²SCAN+rVV10, the best at each charge that the defect held. A relaxation stops, often at its first step in the second functional, once it is predicted to gain under 4 meV more in the first or 8 meV in the second, and that gain is counted. One that runs out of steps may have up to 50 meV left. The size correction (after Kumagai and Oba) uses a static permittivity of 8.8 to 8.9 by axis. Of three sites it is on the one that is lowest at a charge of +1, by 0.03 and 0.03 eV in PBEsol. Its other charges were started only there, and on another site its levels may differ.", "Only the nearest neighbours are listed, so longer bonds may be left out.", "The remaining notes are on the crystal's structure and ground state.", "A crystal with this formula and space group has been made, but this one began from another, predicted structure, and needn't have the same arrangement of atoms.", "The gap in r²SCAN+rVV10 is typically 20 to 30% too narrow, by our tests."], "caution": "Some of these results are doubtful; see the notes after them.", "values": {"host_band_gap_eV": 2.75, "stable_charges": null, "transition_levels": [{"charges": "+1/-1", "above_valence_band_eV": null, "below_conduction_band_eV": null}]}, "structure": {"cell": {"a": 4.139, "c": 20.245}, "sites": [["Cd", "2a", 0, 0, 0], ["Cd", "2b", "1/3", "2/3", 0.1665], ["Cd", "2b", "1/3", "2/3", 0.8332], ["S", "2a", 0, 0, 0.1252], ["S", "2b", "1/3", "2/3", 0.2917], ["S", "2b", "1/3", "2/3", 0.9584]], "relaxed_in": "r²SCAN+rVV10", "starting_structure": "a calculated one from the Alexandria database"}, "ground_state": {"method": "r²SCAN+rVV10", "program": "our DFT code", "energy_above_hull_meV_per_atom": 0, "magnetic_order": "none"}, "notes_on_the_results": {"notes": ["VASP then ran DD-RSH-CAM on two of the defect's structures and on the perfect cell, with the atoms held. Those are the states that were stable in r²SCAN or might become so, and the hybrid hasn't tested any other charge. The valence-band top is the perfect cell's highest level, moved by r²SCAN's step from its k-point to the true top, and the gap of 2.8 eV is DD-RSH-CAM's by our DFT code. DD-RSH-CAM's share of exact exchange falls from 100% at short range to 18% at long range, which is the inverse of the crystal's electronic permittivity, and is half way between at 0.4 Å.", "As the Fermi level rises through the gap, the defect's charge seems to go from +1 to −1. (+1/−1) isn't settled: at a charge of 0, the search for a trapped electron found only one that has at most a quarter of its orbital on any one atom, and whose depth this method can't give. Whatever that state's energy, the charges +1 and −1 cross 2.69 eV above the valence-band top and 0.06 eV below the conduction-band bottom, so the donor level is at least that deep. The charge of −1 may not be stable at all, since the state at a charge of 0 may lie lower.", "Counting from the valence-band top, the study from r²SCAN+rVV10's energies, in HSE06's gap of 2.2 eV, has (+1/−1) unsettled at 2.01 eV.", "At a charge of +1, it has 3 Cd at 2.35 Å, where S had 4 Cd at 2.53 Å (of which 1 Cd is now 3.28 Å away), and lies 0.4 Å off the site. At a charge of −1, it has 3 Cd at 2.21 to 2.46 Å, where S had 4 Cd at 2.53 Å (of which 1 Cd is now 3.27 Å away), and lies 1.4 Å off the site, and 2 Cd atoms have moved 0.7 Å towards the defect's site."]}, "run_times": {"this_property": ["Our DFT code, r²SCAN DFPT permittivity and Born charges with their ground state (12 atoms, 98 k-points, 200-point k-mesh for the density and further k-points of its own for the field's response): 51 s on 16 vCPUs (AMD EPYC).", "Our DFT code, RPA@r²SCAN dielectric matrix at one q-point with its ground state (12 atoms, 4 k-points, 1,253 empty bands, 150 eV screening cutoff): 26 s on 16 vCPUs (AMD EPYC).", "Our DFT code, DD-RSH-CAM single point (12 atoms, 72 k-points): 78 s on 16 vCPUs (AMD EPYC).", "Our DFT code, r²SCAN single point, 2 runs (12 atoms): 14 s (72 k-points) and 17 s (162 k-points) on 4 vCPUs (Intel Xeon).", "Our DFT code, r²SCAN single point with band energies, 2 runs (12 atoms, 72 k-points): 14 s (bands at 3 k-points) and 25 s (bands at 32 k-points) on 4 vCPUs (Intel Xeon).", "Our DFT code, HSE06 single point (12 atoms, 72 k-points): 48 s on 16 vCPUs (AMD EPYC).", "Our DFT code, r²SCAN single point with band energies (12 atoms, 98 k-points, bands at 4 k-points): 17 s on 4 vCPUs (AMD EPYC).", "Our DFT code, r²SCAN DFPT Γ-point phonons, permittivity and Born charges with their ground state (12 atoms, 98 k-points, 200-point k-mesh for the density and further k-points of its own for the field's response): 59 s on 16 vCPUs (AMD EPYC).", "pydefect, finite-size charge corrections, 22 runs: 2 to 6 s each on 4 vCPUs, summing to 59 s.", "Its runs, timed or not, include those on the perfect crystal, and the semilocal search for the defect's structures."]}}